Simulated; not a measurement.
{"formula": "MgIn2SnAs4", "space_group": "I-42m", "property": "Pockels effect", "method": {"name": "r²SCAN perturbation theory for χ⁽²⁾, the Raman tensors and the Born charges, and r²SCAN+rVV10 finite displacements for the vibrations at Γ, in a clamped cell at 0 K and at low optical frequency", "program": "The DFT code, with our own scripts for combining those by Veithen, Gonze and Ghosez's formula", "known_error": "The error of these figures isn't known, since our tests against measurement counted no such run."}, "notes": ["The values leave out spin–orbit coupling."], "caution": "Some of these results are doubtful; see the notes after them.", "values": {"largest_r_pm_per_V": null, "largest_n3r_pm_per_V": null, "largest_n3r_over_the_permittivity_along_the_field_pm_per_V": null}, "structure": {"cell": {"a": 6.076, "c": 12.018}, "sites": [["Mg", "2a", 0, 0, 0], ["In", "4d", 0, 0.5, 0.25], ["Sn", "2b", 0, 0, 0.5], ["As", "8i", 0.2493, 0.2493, 0.1229]], "relaxed_in": "r²SCAN+rVV10", "starting_structure": "a calculated one, made by putting other elements into a structure from the Materials Project or the Crystallography Open Database and relaxing it with the learned potential PET-OMat"}, "ground_state": {"method": "r²SCAN+rVV10", "program": "dft", "energy_above_hull_meV_per_atom": 0, "magnetic_order": "none"}, "notes_on_the_results": {"notes": ["This run failed a check, so its figures are only in these notes, as calculated, and aren't given as values. In r²SCAN+rVV10 the least direct gap is only 0.63 eV, which is too small for us to rely on a response of third order.", "The electrons' response keeps r²SCAN's own gap, which is about 0.7 eV on its k-mesh, though a mesh can miss the band edges. The cell is clamped, as above its acoustic resonances, so the part that a piezoelectric strain adds is left out.", "r in pm/V, with its electrons' and its ions' parts in brackets, and x, y and z along a, b and c: r₄₁ = −3.49 (−4.77, +1.28), r₆₃ = −3.47 (−4.92, +1.46), and symmetry gives the rest.", "The largest coefficient for any polarisation of the light and direction of the field is 4.02 pm/V, for light polarised at θ = 55° from z and φ = 45° from x, and a field at θ = 55° from z and φ = 45° from x. The clamped permittivity along that field is 13.6.", "Of that coefficient, taken as positive, the electrons give +5.56 pm/V and the ions −1.55. The ions' largest parts come from the vibrations at 212 cm⁻¹ (−0.67 pm/V, with its kinetic energy 65% on As and 34% on In), 222 cm⁻¹ (−0.41 pm/V, with 65% on As and 29% on Sn) and 287 cm⁻¹ (−0.34 pm/V, with 76% on Mg and 24% on As).", "The electrons' refractive index n at low frequency is 3.296 for light polarised across c and 3.348 along it. A field E changes the refractive index n by −n³rE/2.", "The product n³r reaches 146 pm/V, for about the same light and field as r.", "The ratio of n³r to the clamped permittivity along the field reaches 10.8 pm/V, for about the same light and field as r.", "The k-points, the basis and the real-space grids leave an error of up to about 13% of the largest entry of χ⁽²⁾ or of the Raman tensors. That is the program's own bound, whose part from the k-points was 2 to 25 times the true error in our tests.", "The remaining notes are on the crystal's structure and ground state.", "At its size, the gap in r²SCAN+rVV10 is typically 20 to 40% too narrow, by our tests, and can be under half the real one."]}, "run_times": {"this_property": ["r²SCAN DFPT Raman tensors and χ⁽²⁾ with their ground state (8 atoms, 4×4×4 k-mesh, 1,200-point k-mesh for the field's response in a reduced basis): 79 min on 16 vCPUs (AMD EPYC).", "r²SCAN+rVV10 finite-difference Γ-point phonons with their ground state (8 atoms, 200 k-points): 2.0 min on 16 vCPUs (AMD EPYC).", "r²SCAN DFPT permittivity and Born charges with their ground state (8 atoms, 200 k-points, 4,320-point k-mesh for the field's response in a reduced basis): 40 min on 32 vCPUs (Intel Xeon).", "Together these used 43 vCPU-hours."]}}